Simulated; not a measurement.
{"formula": "CaNiAs", "space_group": "I4_1md", "property": "relaxed structure and formation energy", "method": {"name": "r²SCAN", "program": "dft", "known_error": "On compounds other than oxides and halides in our tests, it missed measured formation enthalpies by 0.06 eV per atom and volumes by 1.6% on average. Its competing phases and elements may have used any of our builds. Put on one zero, their energies agreed within 0.13 meV per atom in nine of ten, but about one magnetic run in fifty ended in another state."}, "notes": ["A learned potential took the relaxation's first steps, and DFT finished it. No distortion of lower symmetry was looked for, except any that an order of spins or orbitals brings, so the crystal may be unstable against one.", "The hull is built from a list of measured and predicted phases of these elements, in the same method. Most of those were relaxed by a learned potential and then loosely by DFT, which in a few left the potential's cell as it was.", "In our tests the cohesive energies of 22 transition metals missed by 0.4 eV per atom on average, and a compound carries its elements' errors in proportion.", "The states at the Fermi level are averaged over about 0.1 eV.", "The formation energy is relative to fcc Ca, ferromagnetic fcc Ni and black As (not its usual form)."], "values": {"formation_energy_eV_per_atom": -0.902, "energy_above_hull_meV_per_atom": 6, "cohesive_energy_eV_per_atom": 4.1, "band_gap_eV": 0.0, "states_at_fermi_level_per_eV_per_atom": 0.47, "unenhanced_sommerfeld_coefficient_mJ_per_K2_per_mol_of_atoms": 1.11, "density_g_per_cm3": 5.06, "volume_Å3_per_atom": 18.99, "magnetic_order": "none", "dimensions_of_bonding": 3, "is_polar": true, "nearest_neighbours_Å": {"Ni–As": 2.32, "Ca–Ni": 3.05}, "neighbours": {"Ca": "6 Ni (2 at 3.05 and 4 at 3.10 Å) and 6 As (2 at 3.08 and 4 at 3.09 Å) [CaAs₆ trigonal prism]", "Ni": "3 As (1 at 2.32 and 2 at 2.33 Å) and 6 Ca (2 at 3.05 and 4 at 3.10 Å) [NiAs₃ trigonal plane]", "As": "3 Ni (1 at 2.32 and 2 at 2.33 Å) and 6 Ca (2 at 3.08 and 4 at 3.09 Å)"}, "lowest_mixture_of_other_formulas": [{"formula": "Ca4As3", "space_group": "Pbam", "share_of_atoms": 0.467, "formation_energy_eV_per_atom": -1.372, "structure_is_from": "the Materials Project"}, {"formula": "Ca2Ni7As4", "space_group": "Pmn2_1", "share_of_atoms": 0.433, "formation_energy_eV_per_atom": -0.59, "structure_is_by_analogy": true}, {"formula": "Ni", "share_of_atoms": 0.1}], "energy_above_that_mixture_meV_per_atom": -6}, "structure": {"cell": {"a": 4.063, "c": 13.806}, "sites": [["Ca", "4a", 0, 0, 0], ["Ni", "4a", 0, 0, 0.4149], ["As", "4a", 0, 0, 0.5826]], "relaxed_in": "r²SCAN", "before_relaxation": {"source": "a calculated one from the Open Quantum Materials Database", "space_group": "I4_1md", "cell": {"a": 4.078, "c": 13.943}, "sites": [["Ca", "4a", 0, 0, 0], ["Ni", "4a", 0, 0, 0.4157], ["As", "4a", 0, 0, 0.5828]]}}, "notes_on_the_results": {"notes": ["Through its 6 As, Ca shares faces with 2 Ca, edges with 6 Ca and 6 Ni, and corners with 12 Ca (Ca–As–Ca 135 to 137°) and 6 Ni. Through its 3 As, Ni shares edges with 6 Ca, and corners with 6 Ca and 6 Ni (Ni–As–Ni 119 to 122°).", "The crystal lies 6 meV per atom above another structure of this formula, one from our own calculations in space group P6_3/mmc. That structure has a formation energy of −0.908 eV per atom and 19.3 Å³ per atom, and is listed with 6 atoms in its primitive cell. On its own mesh of k-points, that structure's gap is zero in r²SCAN (a full calculation may find another magnetic order, and a gap that differs by about 1 eV).", "The relaxed crystal is itself among the listed phases, one from OQMD.", "No lower state came from starting with parallel or opposed spins."]}, "run_times": {"relaxation_and_ground_state": ["The learned potential PET-OMat, first guess at the structure, which DFT may not use (6 atoms): 8 s on 4 vCPUs (AMD EPYC).", "r²SCAN single point, 7 runs (6 atoms): from 15 s (288 k-points, light settings) to 28 s (288 k-points, spin-polarised, light settings) on 4 vCPUs (Intel Xeon), summing to 2.6 min.", "r²SCAN single point, 2 runs (spin-polarised, light settings): 20 s (24 atoms, 72 k-points) and 21 s (12 atoms, 144 k-points) on 16 vCPUs.", "r²SCAN relaxation (6 atoms, 400 k-points, 5 steps): 10 s on 4 vCPUs (AMD EPYC).", "r²SCAN single point with band energies (6 atoms, 400 k-points, bands at 184 k-points): 34 s on 4 vCPUs (Intel Xeon).", "Together these used 25 vCPU-minutes."]}}